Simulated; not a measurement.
{"material": "amorphous Al₀.₆Hf₀.₄O₁.₇ on Si", "family": "amorphous insulators on silicon, germanium and other cubic channels", "design": {"channel": "Si", "host": "Al", "guest": "Hf", "share": 0.4, "nitrogen": 0}, "what": "one periodic stack of amorphous Al₀.₆Hf₀.₄O₁.₇ and Si(001), with two interfaces", "formula": "Al28Hf19O96Si88", "method": "A stack is periodic, with two abrupt interfaces on Si(001), and has no native oxide, interlayer, hydrogen or fixed charge. The insulator has just enough extra anions to take the electrons of the faces' cut bonds. The insulator was melted and quenched between the faces by the learned potential PET-MAD, with every mass set to 25 u, under restraints that keep the channel whole, its back bonds free of anions, the anions apart and the film unpolarised. Then r²SCAN relaxed it for up to about eight steps at one k-point, with the channel's inner planes held, and lined up the two sides by the potentials at their atoms. The insulator's edges are medians over 6 cells of the glass alone, which PET-MAD quenched and r²SCAN relaxed. They are from PBE0 with 1/ε∞ of exact exchange, in one snapshot of PET-MAD's zero-point and 300 K vibrations. The channel's edges are HSE06's at r²SCAN's lattice, with the valence edge raised as spin–orbit coupling raises r²SCAN's. The code is our DFT code, but for the channel's lattice and spin–orbit shift and the glass's ε∞, which are VASP's.", "check_against_measurements": {"summary": "This method failed its check, against internal photoemission from one group on 12 channels and photoemission from seven groups on silicon. Between channels, a change in the insulator's conduction edge over the channel's valence edge was 0.68 eV off (root mean square), where 0.5 was allowed and predicting no change gives 0.70. A change of insulator was 0.69 eV off for electrons, against 0.64, and 0.87 for holes, against 0.92. Without silica, both were about twice as far off as predicting no change. Against internal photoemission, the conduction edges of insulators other than silica lay 0.5 eV too low on silicon, on average, and 0.5 eV too high on germanium. Barriers for holes were 0.7 eV too high on average, and Al₂O₃'s and HfO₂'s on silicon 0.9 to 2.3 eV too high. Nine of the alloy channels weren't compared, SiGe among them. The channel's gap, which the barrier for electrons subtracts, is unchecked, as are the density, the permittivity and the bonds.", "properties": {}}, "caveats": ["The potential feels no long-range field, and it sets where the ions near the interface end up, and so the interface's dipole. Melting eight pairs again in r²SCAN moved their mean barriers by up to 0.7 eV, and the standard errors leave that out.", "A stack has a gap if r²SCAN gives it over 0.3 eV at its one k-point. The others are averaged in, and the mean is unsound if they are the majority.", "By our own rule, a cell is partly crystallised if its cations' strongest Bragg peak is over half a perfect crystal's. Glassy ones have 0.15 to 0.4 of it, and some lie between.", "The hybrid's gaps of these glasses can miss those of real films by about 2 eV either way. Silica's is 9.9 eV against a measured 8.9 (Afanas'ev and Stesmans, 2000)."], "why_null": "On silicon, melts by this potential put the conduction edges of Al₂O₃, AlN and ZrO₂ 0.9 to 1.7 eV below those from internal photoemission, so such melts' barriers are left null where the cations are mostly Al or mostly Zr.", "against_photoemission": "This very pair wasn't compared. In the check's Al₂Hf₂O₇ on Si, the insulator's conduction edge over the channel's valence edge is 0.76 eV below one group's measured value, and the barrier for holes is 1.77 eV above one group's measured value. This design may miss by another amount.", "this_stack": {"electron_barrier_ev": null, "hole_barrier_ev": null, "r2scan_gap_at_one_k_point_ev": 1.237}, "mean_of_all_stacks": {"electron_barrier_ev": null, "hole_barrier_ev": null, "percent_with_a_gap": 100.0}, "partly_crystallised": false, "strongest_bragg_peak_of_the_cations": 0.211, "mean_atom_of_the_channel_faces": {"bonds_to_insulator_anions": 2.0, "bonds_to_insulator_cations": 0.0, "bonds_along_the_face": 0.0, "share_with_under_four_bonds": 0.0}, "largest_force_left_ev_angstrom": 0.12, "quench_ps": 14.1, "structure_from_learned_potential": {"lattice_angstrom": [[10.88, 0.0, 0.0], [0.0, 10.88, 0.0], [0.0, 0.0, 31.577]], "sites_fractional": [["Si", 0.0241, 0.0225, 0.4317], ["Si", 0.2167, 0.2409, 0.4297], ["Si", 0.9681, 0.4778, 0.4251], ["Si", 0.279, 0.7505, 0.4322], ["Si", 0.4586, 0.9824, 0.443], ["Si", 0.7709, 0.263, 0.4304], ["Si", 0.5271, 0.5265, 0.429], ["Si", 0.7391, 0.7246, 0.4314], ["Si", 0.1176, 0.3762, 0.3842], ["Si", 0.3691, 0.125, 0.3928], ["Si", 0.1296, 0.8687, 0.3921], ["Si", 0.3852, 0.6272, 0.3845], ["Si", 0.6247, 0.3708, 0.3891], ["Si", 0.8791, 0.1224, 0.3874], ["Si", 0.6222, 0.883, 0.3967], ["Si", 0.8685, 0.6238, 0.3836], ["Si", 0.9968, 0.2481, 0.3426], ["Si", 0.2499, 0.9978, 0.3467], ["Si", 0.0022, 0.7519, 0.3457], ["Si", 0.2517, 0.5013, 0.3445], ["Si", 0.4963, 0.2466, 0.3471], ["Si", 0.7467, 0.9977, 0.3474], ["Si", 0.5086, 0.7592, 0.3454], ["Si", 0.7446, 0.4954, 0.3432], ["Si", 0.125, 0.125, 0.3015], ["Si", 0.375, 0.375, 0.3015], ["Si", 0.125, 0.625, 0.3015], ["Si", 0.375, 0.875, 0.3015], ["Si", 0.625, 0.125, 0.3015], ["Si", 0.875, 0.375, 0.3015], ["Si", 0.625, 0.625, 0.3015], ["Si", 0.875, 0.875, 0.3015], ["Si", 0.0, 0.0, 0.2584], ["Si", 0.25, 0.25, 0.2584], ["Si", 0.0, 0.5, 0.2584], ["Si", 0.25, 0.75, 0.2584], ["Si", 0.5, 0.0, 0.2584], ["Si", 0.75, 0.25, 0.2584], ["Si", 0.5, 0.5, 0.2584], ["Si", 0.75, 0.75, 0.2584], ["Si", 0.125, 0.375, 0.2153], ["Si", 0.375, 0.125, 0.2153], ["Si", 0.125, 0.875, 0.2153], ["Si", 0.375, 0.625, 0.2153], ["Si", 0.625, 0.375, 0.2153], ["Si", 0.875, 0.125, 0.2153], ["Si", 0.625, 0.875, 0.2153], ["Si", 0.875, 0.625, 0.2153], ["Si", 0.0, 0.25, 0.1723], ["Si", 0.25, 0.0, 0.1723], ["Si", 0.0, 0.75, 0.1723], ["Si", 0.25, 0.5, 0.1723], ["Si", 0.5, 0.25, 0.1723], ["Si", 0.75, 0.0, 0.1723], ["Si", 0.5, 0.75, 0.1723], ["Si", 0.75, 0.5, 0.1723], ["Si", 0.125, 0.125, 0.1292], ["Si", 0.375, 0.375, 0.1292], ["Si", 0.125, 0.625, 0.1292], ["Si", 0.375, 0.875, 0.1292], ["Si", 0.625, 0.125, 0.1292], ["Si", 0.875, 0.375, 0.1292], ["Si", 0.625, 0.625, 0.1292], ["Si", 0.875, 0.875, 0.1292], ["Si", 0.0045, 0.996, 0.0883], ["Si", 0.2541, 0.2488, 0.086], ["Si", 0.0029, 0.498, 0.0851], ["Si", 0.2576, 0.7454, 0.0838], ["Si", 0.5053, 0.9978, 0.0834], ["Si", 0.7505, 0.2497, 0.0838], ["Si", 0.503, 0.5008, 0.0838], ["Si", 0.7497, 0.7509, 0.0865], ["Si", 0.1324, 0.3747, 0.042], ["Si", 0.3865, 0.1325, 0.0415], ["Si", 0.1399, 0.8862, 0.0445], ["Si", 0.3833, 0.6237, 0.0366], ["Si", 0.6357, 0.3848, 0.0388], ["Si", 0.8794, 0.1137, 0.0448], ["Si", 0.6344, 0.8719, 0.039], ["Si", 0.8751, 0.627, 0.0441], ["Si", 0.0228, 0.2209, 0.0055], ["Si", 0.2427, 0.0314, 0.9983], ["Si", 0.9943, 0.7722, 0.0087], ["Si", 0.2736, 0.4744, 0.9946], ["Si", 0.4915, 0.2774, 0.9972], ["Si", 0.7834, 0.9762, 0.9955], ["Si", 0.533, 0.7317, 0.993], ["Si", 0.747, 0.5284, 0.9928], ["O", 0.572, 0.2547, 0.8596], ["Hf", 0.4186, 0.3232, 0.5951], ["Hf", 0.7724, 0.5221, 0.6057], ["O", 0.3729, 0.963, 0.5756], ["O", 0.9588, 0.5473, 0.5863], ["Hf", 0.6547, 0.1438, 0.9096], ["Al", 0.3311, 0.5797, 0.8356], ["Al", 0.7189, 0.88, 0.8538], ["O", 0.0281, 0.6404, 0.889], ["O", 0.3958, 0.4455, 0.5456], ["O", 0.0676, 0.2079, 0.627], ["O", 0.7542, 0.0207, 0.7332], ["O", 0.9011, 0.9944, 0.7939], ["O", 0.3131, 0.1934, 0.5598], ["O", 0.2089, 0.5165, 0.9513], ["Hf", 0.8893, 0.8352, 0.7608], ["O", 0.1301, 0.3866, 0.7837], ["Al", 0.2839, 0.8688, 0.8217], ["Hf", 0.7194, 0.3626, 0.8418], ["O", 0.5014, 0.06, 0.6981], ["O", 0.3085, 0.5554, 0.7078], ["O", 0.2567, 0.1465, 0.8739], ["Al", 0.9003, 0.2078, 0.6169], ["O", 0.5875, 0.8063, 0.8754], ["Hf", 0.9356, 0.5938, 0.5234], ["Al", 0.7886, 0.7866, 0.6321], ["O", 0.5297, 0.8627, 0.7346], ["O", 0.1852, 0.7253, 0.5857], ["O", 0.5938, 0.4489, 0.5872], ["Al", 0.4648, 0.8828, 0.9051], ["O", 0.0264, 0.8015, 0.7096], ["O", 0.8544, 0.1013, 0.6543], ["Al", 0.0544, 0.0451, 0.7946], ["O", 0.578, 0.1309, 0.7861], ["O", 0.1399, 0.9293, 0.8149], ["Hf", 0.9789, 0.8125, 0.9193], ["O", 0.0442, 0.1945, 0.8153], ["O", 0.4079, 0.7478, 0.6466], ["O", 0.6954, 0.8792, 0.6605], ["O", 0.4713, 0.6929, 0.5491], ["O", 0.8267, 0.4823, 0.9521], ["Al", 0.2187, 0.4838, 0.6694], ["Al", 0.0027, 0.7074, 0.6638], ["Hf", 0.3967, 0.7151, 0.7068], ["O", 0.218, 0.4817, 0.8591], ["O", 0.3219, 0.8904, 0.8769], ["O", 0.3819, 0.4935, 0.7894], ["O", 0.4806, 0.8048, 0.9527], ["O", 0.9387, 0.7075, 0.7987], ["O", 0.7633, 0.53, 0.5344], ["O", 0.6818, 0.4997, 0.6706], ["Al", 0.9004, 0.3556, 0.9273], ["O", 0.4735, 0.0402, 0.4904], ["O", 0.0093, 0.5416, 0.469], ["O", 0.8092, 0.3409, 0.6303], ["O", 0.8536, 0.6478, 0.6627], ["O", 0.9393, 0.2562, 0.966], ["O", 0.3674, 0.8632, 0.4493], ["O", 0.7546, 0.9624, 0.5277], ["Al", 0.1461, 0.9149, 0.7071], ["O", 0.5306, 0.285, 0.6471], ["Hf", 0.3653, 0.7846, 0.5877], ["O", 0.309, 0.7178, 0.8091], ["O", 0.7868, 0.282, 0.8954], ["Al", 0.6297, 0.9581, 0.7008], ["O", 0.5037, 0.0397, 0.891], ["O", 0.1235, 0.1307, 0.4455], ["O", 0.5954, 0.6548, 0.807], ["O", 0.7216, 0.2092, 0.475], ["Hf", 0.8894, 0.6149, 0.8481], ["O", 0.9568, 0.8129, 0.6231], ["O", 0.1093, 0.9758, 0.5706], ["O", 0.9637, 0.2256, 0.7215], ["O", 0.3836, 0.9875, 0.7972], ["O", 0.255, 0.6525, 0.4702], ["O", 0.7385, 0.0254, 0.9494], ["Hf", 0.2023, 0.0957, 0.602], ["Hf", 0.2991, 0.3615, 0.7549], ["Hf", 0.5628, 0.5438, 0.5345], ["O", 0.7201, 0.6928, 0.5951], ["O", 0.5502, 0.1791, 0.5599], ["Al", 0.7449, 0.0678, 0.7962], ["O", 0.0388, 0.3792, 0.8969], ["O", 0.4725, 0.4938, 0.4763], ["Hf", 0.7176, 0.1355, 0.5323], ["O", 0.5417, 0.6291, 0.7326], ["O", 0.2638, 0.4552, 0.6164], ["O", 0.2939, 0.9945, 0.952], ["O", 0.7889, 0.2368, 0.7933], ["O", 0.2525, 0.3323, 0.4687], ["Al", 0.5315, 0.5333, 0.7771], ["O", 0.7612, 0.7187, 0.7356], ["O", 0.1305, 0.128, 0.9883], ["O", 0.4458, 0.5807, 0.8732], ["O", 0.6403, 0.6299, 0.978], ["O", 0.8553, 0.1897, 0.5646], ["O", 0.8716, 0.3712, 0.4406], ["O", 0.3191, 0.2059, 0.6421], ["Al", 0.6115, 0.2674, 0.7561], ["O", 0.9603, 0.9676, 0.473], ["O", 0.1079, 0.5923, 0.6522], ["O", 0.7158, 0.5456, 0.8662], ["Al", 0.4277, 0.0841, 0.5417], ["Hf", 0.2747, 0.4885, 0.4989], ["O", 0.3253, 0.2613, 0.8093], ["Al", 0.6239, 0.7578, 0.7648], ["O", 0.7137, 0.8658, 0.797], ["Al", 0.1346, 0.5557, 0.5939], ["O", 0.469, 0.3109, 0.729], ["O", 0.0858, 0.0337, 0.7379], ["Al", 0.8681, 0.876, 0.5038], ["O", 0.8752, 0.4778, 0.736], ["Al", 0.5828, 0.6453, 0.8632], ["Al", 0.2257, 0.0055, 0.9019], ["O", 0.8363, 0.787, 0.8767], ["Al", 0.7808, 0.5749, 0.7068], ["O", 0.1359, 0.5209, 0.5387], ["Al", 0.4297, 0.2027, 0.6849], ["O", 0.0757, 0.9491, 0.905], ["O", 0.9654, 0.7761, 0.5358], ["O", 0.6338, 0.6232, 0.4459], ["O", 0.8913, 0.4405, 0.8257], ["O", 0.3003, 0.1484, 0.7247], ["Al", 0.129, 0.5148, 0.9047], ["O", 0.7264, 0.0402, 0.8543], ["O", 0.5616, 0.223, 0.956], ["Hf", 0.9479, 0.3491, 0.7711], ["O", 0.0576, 0.7193, 0.9658], ["Hf", 0.1292, 0.1741, 0.6922], ["Hf", 0.1663, 0.2951, 0.8462], ["Al", 0.3969, 0.9989, 0.7402], ["O", 0.7066, 0.2553, 0.7101], ["O", 0.6263, 0.4078, 0.7852], ["Al", 0.0553, 0.8308, 0.5787], ["O", 0.8139, 0.7458, 0.4759], ["O", 0.1864, 0.3525, 0.7], ["O", 0.8926, 0.8691, 0.98], ["O", 0.1693, 0.0052, 0.6608], ["Hf", 0.4403, 0.1334, 0.8363], ["Al", 0.828, 0.1447, 0.705], ["O", 0.3809, 0.3722, 0.9831], ["O", 0.2943, 0.8703, 0.723], ["Al", 0.6753, 0.3403, 0.6633]]}, "structure_after_r2scan": {"lattice_angstrom": [[10.88, 0.0, 0.0], [0.0, 10.88, 0.0], [0.0, 0.0, 31.577]], "sites_fractional": [["Si", 0.0207, 0.0218, 0.4312], ["Si", 0.212, 0.2385, 0.4298], ["Si", 0.9652, 0.4758, 0.4254], ["Si", 0.2762, 0.752, 0.4311], ["Si", 0.4554, 0.9821, 0.4423], ["Si", 0.7683, 0.2631, 0.4303], ["Si", 0.5224, 0.5261, 0.4285], ["Si", 0.7354, 0.72, 0.4319], ["Si", 0.1157, 0.3755, 0.3847], ["Si", 0.3665, 0.1246, 0.393], ["Si", 0.1263, 0.8687, 0.392], ["Si", 0.3825, 0.6275, 0.3842], ["Si", 0.6215, 0.3699, 0.3896], ["Si", 0.8768, 0.1232, 0.3876], ["Si", 0.6214, 0.8825, 0.3979], ["Si", 0.8665, 0.6224, 0.3841], ["Si", 0.9956, 0.2476, 0.3426], ["Si", 0.2481, 0.9969, 0.3465], ["Si", 0.0005, 0.7508, 0.3455], ["Si", 0.2501, 0.4998, 0.3444], ["Si", 0.4947, 0.2453, 0.3468], ["Si", 0.7462, 0.9971, 0.3473], ["Si", 0.5085, 0.7586, 0.3455], ["Si", 0.7429, 0.494, 0.3434], ["Si", 0.125, 0.125, 0.3015], ["Si", 0.375, 0.375, 0.3015], ["Si", 0.125, 0.625, 0.3015], ["Si", 0.375, 0.875, 0.3015], ["Si", 0.625, 0.125, 0.3015], ["Si", 0.875, 0.375, 0.3015], ["Si", 0.625, 0.625, 0.3015], ["Si", 0.875, 0.875, 0.3015], ["Si", 0.0, 0.0, 0.2584], ["Si", 0.25, 0.25, 0.2584], ["Si", 0.0, 0.5, 0.2584], ["Si", 0.25, 0.75, 0.2584], ["Si", 0.5, 0.0, 0.2584], ["Si", 0.75, 0.25, 0.2584], ["Si", 0.5, 0.5, 0.2584], ["Si", 0.75, 0.75, 0.2584], ["Si", 0.125, 0.375, 0.2153], ["Si", 0.375, 0.125, 0.2153], ["Si", 0.125, 0.875, 0.2153], ["Si", 0.375, 0.625, 0.2153], ["Si", 0.625, 0.375, 0.2153], ["Si", 0.875, 0.125, 0.2153], ["Si", 0.625, 0.875, 0.2153], ["Si", 0.875, 0.625, 0.2153], ["Si", 0.0, 0.25, 0.1723], ["Si", 0.25, 0.0, 0.1723], ["Si", 0.0, 0.75, 0.1723], ["Si", 0.25, 0.5, 0.1723], ["Si", 0.5, 0.25, 0.1723], ["Si", 0.75, 0.0, 0.1723], ["Si", 0.5, 0.75, 0.1723], ["Si", 0.75, 0.5, 0.1723], ["Si", 0.125, 0.125, 0.1292], ["Si", 0.375, 0.375, 0.1292], ["Si", 0.125, 0.625, 0.1292], ["Si", 0.375, 0.875, 0.1292], ["Si", 0.625, 0.125, 0.1292], ["Si", 0.875, 0.375, 0.1292], ["Si", 0.625, 0.625, 0.1292], ["Si", 0.875, 0.875, 0.1292], ["Si", 0.0022, 0.997, 0.0886], ["Si", 0.2516, 0.25, 0.086], ["Si", 0.0018, 0.4986, 0.0853], ["Si", 0.2561, 0.7461, 0.0841], ["Si", 0.5033, 0.9987, 0.084], ["Si", 0.749, 0.2504, 0.0843], ["Si", 0.5012, 0.5018, 0.084], ["Si", 0.7488, 0.7513, 0.0866], ["Si", 0.1273, 0.374, 0.0418], ["Si", 0.3831, 0.1317, 0.0419], ["Si", 0.1365, 0.886, 0.0451], ["Si", 0.3787, 0.6233, 0.0366], ["Si", 0.6329, 0.3842, 0.0392], ["Si", 0.8751, 0.1137, 0.0453], ["Si", 0.6295, 0.8717, 0.0396], ["Si", 0.8733, 0.6263, 0.0441], ["Si", 0.0181, 0.2191, 0.0059], ["Si", 0.2377, 0.0311, 0.9997], ["Si", 0.9907, 0.7734, 0.0096], ["Si", 0.2689, 0.4733, 0.9954], ["Si", 0.4862, 0.2784, 0.9986], ["Si", 0.7772, 0.9764, 0.9969], ["Si", 0.5284, 0.7308, 0.9942], ["Si", 0.7422, 0.529, 0.9942], ["O", 0.5617, 0.2556, 0.8606], ["Hf", 0.407, 0.3312, 0.5951], ["Hf", 0.7609, 0.527, 0.6044], ["O", 0.3609, 0.9684, 0.5747], ["O", 0.9477, 0.5519, 0.5855], ["Hf", 0.6477, 0.1444, 0.9112], ["Al", 0.3174, 0.579, 0.8357], ["Al", 0.7076, 0.8814, 0.8547], ["O", 0.0166, 0.6389, 0.8906], ["O", 0.385, 0.4467, 0.5448], ["O", 0.0567, 0.2129, 0.6268], ["O", 0.7422, 0.0318, 0.7345], ["O", 0.8909, 0.9969, 0.7937], ["O", 0.3058, 0.1983, 0.5608], ["O", 0.2024, 0.5154, 0.9521], ["Hf", 0.8834, 0.8341, 0.7627], ["O", 0.1185, 0.3842, 0.785], ["Al", 0.2715, 0.871, 0.8226], ["Hf", 0.7065, 0.3661, 0.8431], ["O", 0.4912, 0.0664, 0.6991], ["O", 0.2976, 0.5805, 0.705], ["O", 0.2456, 0.1476, 0.8764], ["Al", 0.8887, 0.2113, 0.6166], ["O", 0.5749, 0.8082, 0.8755], ["Hf", 0.9252, 0.5973, 0.522], ["Al", 0.7815, 0.7914, 0.6341], ["O", 0.5237, 0.8696, 0.7357], ["O", 0.1749, 0.7301, 0.5867], ["O", 0.5805, 0.4541, 0.5869], ["Al", 0.4538, 0.884, 0.9067], ["O", 0.0209, 0.806, 0.7111], ["O", 0.8446, 0.1082, 0.6554], ["Al", 0.0436, 0.0494, 0.7943], ["O", 0.5654, 0.134, 0.7865], ["O", 0.1282, 0.9306, 0.8131], ["Hf", 0.9688, 0.8138, 0.9208], ["O", 0.0316, 0.1954, 0.8171], ["O", 0.4028, 0.7612, 0.6433], ["O", 0.6883, 0.8845, 0.6626], ["O", 0.4606, 0.6938, 0.5485], ["O", 0.8199, 0.4814, 0.953], ["Al", 0.2118, 0.4936, 0.6702], ["Al", 0.9951, 0.7119, 0.6653], ["Hf", 0.3952, 0.7287, 0.7035], ["O", 0.2058, 0.4811, 0.8596], ["O", 0.3116, 0.8944, 0.8776], ["O", 0.3674, 0.4952, 0.7885], ["O", 0.4754, 0.803, 0.9534], ["O", 0.931, 0.7075, 0.8008], ["O", 0.7512, 0.5342, 0.5349], ["O", 0.6732, 0.5054, 0.6701], ["Al", 0.8918, 0.3537, 0.9286], ["O", 0.4669, 0.0429, 0.49], ["O", 0.0079, 0.5374, 0.4702], ["O", 0.7979, 0.3455, 0.6297], ["O", 0.846, 0.6551, 0.6649], ["O", 0.9328, 0.2521, 0.9663], ["O", 0.3647, 0.8626, 0.4498], ["O", 0.7464, 0.9591, 0.5268], ["Al", 0.1382, 0.9223, 0.7078], ["O", 0.5182, 0.2921, 0.6477], ["Hf", 0.3541, 0.7898, 0.585], ["O", 0.2917, 0.7191, 0.8118], ["O", 0.777, 0.284, 0.896], ["Al", 0.6214, 0.9668, 0.7018], ["O", 0.4953, 0.0402, 0.8926], ["O", 0.1196, 0.1288, 0.4466], ["O", 0.5751, 0.6594, 0.8065], ["O", 0.7172, 0.208, 0.4748], ["Hf", 0.8781, 0.6168, 0.8502], ["O", 0.9496, 0.8178, 0.6247], ["O", 0.0977, 0.9801, 0.5718], ["O", 0.9547, 0.2336, 0.7219], ["O", 0.3732, 0.9894, 0.7984], ["O", 0.2473, 0.6554, 0.4697], ["O", 0.7321, 0.0252, 0.9504], ["Hf", 0.1928, 0.1001, 0.602], ["Hf", 0.2876, 0.3545, 0.7574], ["Hf", 0.5507, 0.5447, 0.5327], ["O", 0.7123, 0.6986, 0.5972], ["O", 0.5445, 0.1774, 0.56], ["Al", 0.7343, 0.0709, 0.7964], ["O", 0.0303, 0.3779, 0.8981], ["O", 0.4618, 0.4933, 0.4753], ["Hf", 0.7085, 0.1322, 0.5314], ["O", 0.5338, 0.6341, 0.7314], ["O", 0.257, 0.4607, 0.6172], ["O", 0.2888, 0.9908, 0.9535], ["O", 0.7754, 0.2414, 0.7935], ["O", 0.2442, 0.3302, 0.4696], ["Al", 0.5168, 0.5367, 0.7755], ["O", 0.7537, 0.7214, 0.737], ["O", 0.1274, 0.1285, 0.9881], ["O", 0.4334, 0.5785, 0.8728], ["O", 0.6362, 0.63, 0.9789], ["O", 0.8439, 0.1878, 0.5648], ["O", 0.8675, 0.3716, 0.4421], ["O", 0.3051, 0.2092, 0.644], ["Al", 0.602, 0.2719, 0.757], ["O", 0.9536, 0.9661, 0.4721], ["O", 0.0945, 0.5932, 0.6519], ["O", 0.7018, 0.5497, 0.8655], ["Al", 0.4198, 0.0893, 0.5409], ["Hf", 0.2628, 0.4901, 0.4973], ["O", 0.3145, 0.2603, 0.812], ["Al", 0.6151, 0.7603, 0.765], ["O", 0.7061, 0.8653, 0.7979], ["Al", 0.1234, 0.5595, 0.5939], ["O", 0.4591, 0.316, 0.7299], ["O", 0.0778, 0.0428, 0.7377], ["Al", 0.862, 0.8751, 0.503], ["O", 0.863, 0.4819, 0.7375], ["Al", 0.5679, 0.6478, 0.8627], ["Al", 0.2164, 0.0066, 0.9043], ["O", 0.825, 0.7886, 0.8779], ["Al", 0.7703, 0.5791, 0.7072], ["O", 0.1307, 0.5245, 0.5396], ["Al", 0.4195, 0.209, 0.6855], ["O", 0.0668, 0.9487, 0.9059], ["O", 0.9571, 0.7783, 0.5367], ["O", 0.6287, 0.6211, 0.4478], ["O", 0.8808, 0.442, 0.8277], ["O", 0.2907, 0.1553, 0.7265], ["Al", 0.1199, 0.5148, 0.9061], ["O", 0.7159, 0.0417, 0.8541], ["O", 0.5559, 0.2239, 0.957], ["Hf", 0.9359, 0.3536, 0.7725], ["O", 0.053, 0.7228, 0.966], ["Hf", 0.1206, 0.1822, 0.6913], ["Hf", 0.1529, 0.294, 0.8488], ["Al", 0.3893, 0.0056, 0.7416], ["O", 0.6959, 0.2632, 0.7103], ["O", 0.6122, 0.4122, 0.7867], ["Al", 0.0445, 0.8344, 0.5794], ["O", 0.813, 0.7389, 0.4766], ["O", 0.183, 0.361, 0.7009], ["O", 0.8861, 0.8691, 0.9813], ["O", 0.1607, 0.0114, 0.6612], ["Hf", 0.4315, 0.1338, 0.8384], ["Al", 0.8183, 0.1533, 0.7057], ["O", 0.3764, 0.372, 0.9831], ["O", 0.2887, 0.8791, 0.7221], ["Al", 0.6643, 0.3465, 0.6631]]}, "definitions": "The barrier for holes is the channel's valence edge less the insulator's, and that for electrons is the insulator's conduction edge less the channel's. By our own rule, the glass's valence edge passes over one filled level for every 20 anions, which in oxides usually puts it 0.2 to 0.7 eV under the highest, and with nitrogen can put it further. Its conduction edge passes over up to as many empty levels that are spread over fewer than ten atoms.", "run_times": ["r²SCAN and HSE06 on the channel's crystal in our DFT code (8 atoms): 26 s on 16 vCPUs (Intel Xeon).", "melt, quench and vibrations of the glass with PET-MAD, 6 runs (108 atoms): 1,012 to 2,528 s each on 4 vCPUs (AMD EPYC, Intel Xeon).", "r²SCAN relaxation of the glass in our DFT code, 6 runs (108 atoms): 90 to 277 s each on 16 vCPUs (AMD EPYC, Intel Xeon).", "levels of the glass in our DFT code, once with HSE06 and twice with dielectric-dependent PBE0, 6 runs (108 atoms): 257 to 540 s each on 16 vCPUs (AMD EPYC, Intel Xeon).", "melt and quench of the insulator on the channel with PET-MAD, 10 runs (231 atoms): 638 to 1,992 s each on 16 vCPUs (AMD EPYC, Intel Xeon).", "r²SCAN relaxation of the stack in our DFT code, 10 runs (231 atoms): 104 to 374 s each on 16 vCPUs (AMD EPYC, Intel Xeon)."]}